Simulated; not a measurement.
{"series": "Guests making the same hops into vacancies of amorphous W₆₄B₂₀N₁₆, in which only the guest changes", "guest": "Ta", "host": "amorphous W₆₄B₂₀N₁₆", "what": "One Ta atom on a site of W, hopping into a vacancy of that site's element beside it. A real glass needn't diffuse by vacancies, which can close up, above all when it's warm.", "method": "Plane-wave PAW DFT in our DFT code, in neutral cells at the host's own lattice, with a Gaussian smearing of 0.1 eV and no vibrational terms. r²SCAN relaxed the atoms to about 0.025 eV/Å, and ran climbing-image elastic bands to 0.06, at the one k-point (¼, ¼, ¼) and without the program's default test that a top has only one unstable direction. Its energies are single points with a search for lower electronic states, on a shifted 2×2×2 mesh, with a smooth cutoff centred on 510 eV, and are extrapolated to no smearing. PBEsol and RPBE have the same structures, scaled to the host's volume in that functional, with no relaxation or search of their own, so a very low barrier can come out negative. They start from r²SCAN's state, or for a foreign guest from V to Ni afresh, with a moment on it.", "search": "The learned potential PET-MAD-S 1.6 tried 24 random vacancies, each with up to three of its nearest like atoms. 24 stayed open at both ends of a hop with a barrier, and each took its easiest such hop. r²SCAN ran 12 of them for the host's own atom, and these are among those that it confirmed. So they aren't a fair sample of all its sites, and probably favour that atom over a guest. A guest starts from that atom's band. The potential also relaxed three bowed paths for it, and r²SCAN ran the lowest that went another way, if that was about as low. Other neighbours' hops, and the vacancy's way back round the guest, weren't tried.", "definitions": "The substitution energy is that of exchanging a host atom for the guest, with both elements as reservoirs. It and the binding count from any lower state to which the host relaxed once its atom was put back (host_settled_by_eV). A vacancy's formation energy is against its own element too. The binding is positive where the guest makes the vacancy cheaper to form. The barrier is the path's top over its start. The activation over the host's own atom is the guest's barrier, less that atom's on the same hop and less the binding. An element's reference is its crystal, relaxed in each functional: body-centred cubic Ta; body-centred cubic W. A rate is (kT/h) exp(−barrier/kT), with that prefactor assumed, for a guest that is already at the start. It ignores the hop back, and so is no rate of diffusion. Neighbours lie within 0.45 Å of the sum of the two covalent radii. Charges and volumes are Bader's, and are null where the program warned of unstable basins at or beside the guest, and for Be, whose charges proved erratic. Moments are Hirshfeld's, and in a host that is otherwise no magnet a small one on the cell alone may be an artefact. atoms_near lists those within 3.6 Å of the guest, by their x, y and z from it in Å. band is at the one k-point, and gives each image's distance of the guest from its start in Å, and its energy in eV. Of the other bands, an unfinished one was usually stopped as too high, so its top is no saddle, and one to no well ends under 0.05 eV below its top. band's_warnings are the program's own codes. estimated_change_at_a_relaxed_volume_eV comes from the pressures and the bulk modulus, and isn't included in any value.", "lab_check": "This sort of host hasn't been checked. In metallic glasses, changes between guests in the main method's mean activation over the host's own atom missed those in measured activation energies of diffusion by 105% of their size.", "known_errors": "Sites differ, and one guest's barriers in one host scatter by a median 60% of their mean. A missed path leaves a barrier too high. Twice as many bowed paths from another seed moved 48 barriers by a mean of 0.000 eV (0.0% of their mean size). Going from the one k-point to the mesh moved 1309 barriers of voids and vacancies by a mean of 0.05 eV (5% of their mean size), and a 3×3×3 mesh then moved 16 voids' barriers by a mean of 0.02 eV (1% of their mean size). VASP's r²SCAN, on the same structures, differed from 23 barriers by a mean of 0.005 eV (0.5% of their mean size). The test of a top's order left 13 voids' barriers unchanged, 12 of them in metallic glasses. Three more, in trial cells of nitrides, gave no comparison, as the repeat found a lower start. No larger cell was tried.", "the_host": {"cells": "3 periodic cells with no surface, chosen from four or five for a low energy and no strong Bragg peak, though so small a cell can be partly ordered or demixed. Learned potentials quenched them from the melt (NEP89, under 1 GPa, at about 10 and 200 K/ps; PET-MAD-S 1.6 at about 400 K/ps), with springs to keep hot anions from pairing. The learned PET-MAD-S 1.6 annealed each briefly and kept whichever of 630 or more local disturbances, swaps of unlike atoms among them, lowered it, and r²SCAN relaxed it to about zero stress. Such a glass can still settle further, and a deposited film can be more porous, less pure or crystalline.", "atoms_in_a_cell": {"B": 22, "N": 18, "W": 70}, "in_r²SCAN_without_spin": {"density_g_cm3": 16.06, "one_cell's_rough_bulk_modulus_GPa": 290, "states_at_the_Fermi_level_per_eV_and_atom": 0.43, "mean_Bader_charges_e": {"B": -0.95, "N": -1.54, "W": 0.7}}}, "over_the_hops": {"on_W_sites": {"substitution_energy_eV": {"count": 4, "mean": {"r²SCAN": -0.63, "PBEsol": -0.51, "RPBE": -0.53}, "r²SCAN's_range": [-0.98, 0.04], "r²SCAN's_standard_error": 0.23, "methods'_agreement_beyond_0.05_eV": {"on_each_member's_sign": {"agree": 3, "disagree": 0, "too_close_to_tell": 1}, "on_each_pair's_order": {"agree": 6, "disagree": 0}}}, "binding_to_the_vacancy_eV": {"count": 4, "mean": {"r²SCAN": 0.36, "PBEsol": 0.38, "RPBE": 0.36}, "r²SCAN's_range": [0.16, 0.68], "r²SCAN's_standard_error": 0.12, "methods'_agreement_beyond_0.05_eV": {"on_each_member's_sign": {"agree": 4, "disagree": 0}, "on_each_pair's_order": {"agree": 6, "disagree": 0}}}, "barrier_eV": {"count": 4, "mean": {"r²SCAN": 0.59, "PBEsol": 0.51, "RPBE": 0.51}, "r²SCAN's_range": [0.21, 1.05], "r²SCAN's_standard_error": 0.22, "methods'_agreement_beyond_0.05_eV": {"on_each_member's_sign": {"agree": 4, "disagree": 0}, "on_each_pair's_order": {"agree": 5, "disagree": 0, "too_close_to_tell": 1}}}, "activation_over_the_host's_own_atom_eV": {"count": 4, "mean": {"r²SCAN": -0.65, "PBEsol": -0.62, "RPBE": -0.6}, "r²SCAN's_range": [-1.05, -0.03], "r²SCAN's_standard_error": 0.24, "methods'_agreement_beyond_0.05_eV": {"on_each_member's_sign": {"agree": 3, "disagree": 0, "too_close_to_tell": 1}, "on_each_pair's_order": {"agree": 5, "disagree": 0, "too_close_to_tell": 1}}}}}, "hops": [{"hop": 1, "cell": 2, "between_sites_of": "W", "barrier_eV": {"r²SCAN": 0.21, "PBEsol": 0.07, "RPBE": 0.12}, "end_over_start_eV": {"r²SCAN": -0.17, "PBEsol": -0.16, "RPBE": -0.22}, "substitution_energy_eV": {"r²SCAN": -0.86, "PBEsol": -0.73, "RPBE": -0.73}, "binding_to_the_vacancy_eV": {"r²SCAN": 0.24, "PBEsol": 0.28, "RPBE": 0.26}, "activation_over_the_host's_own_atom_eV": {"r²SCAN": -1.03, "PBEsol": -0.92, "RPBE": -0.92}, "barrier_of_the_host's_own_atom_eV": {"r²SCAN": 1.01, "PBEsol": 0.71, "RPBE": 0.78}, "vacancy's_formation_energy_with_no_guest_eV": {"r²SCAN": 1.49, "PBEsol": 1.82, "RPBE": 1.51}, "log10_of_the_hop's_rate_per_s": {"100 °C": {"r²SCAN": 10.0, "PBEsol": 11.9, "RPBE": 11.2, "spread": 1.9}, "400 °C": {"r²SCAN": 11.5, "PBEsol": 12.6, "RPBE": 12.2, "spread": 1.1}}, "host_settled_by_eV": {"r²SCAN": 0.16}, "in_r²SCAN": {"with_no_vacancy": {"distance_from_the_site_Å": 0.2, "neighbours": {"B": {"count": 2, "shortest_Å": 2.33, "mean_Å": 2.37}, "N": {"count": 2, "shortest_Å": 2.03, "mean_Å": 2.07}, "W": {"count": 13, "shortest_Å": 2.68, "mean_Å": 3.18}}, "charge_e": 1.52, "volume_Å³": 12.1, "moment_μB": 0.0}, "at_the_start": {"neighbours": {"B": {"count": 2, "shortest_Å": 2.28, "mean_Å": 2.33}, "N": {"count": 3, "shortest_Å": 2.14, "mean_Å": 2.38}, "W": {"count": 9, "shortest_Å": 2.74, "mean_Å": 3.02}}, "charge_e": 1.5, "volume_Å³": 13.0, "moment_μB": 0.0, "atoms_near": "N -0.71 -0.70 -1.89; N 1.99 -0.83 -0.44; B -0.22 2.21 -0.50; B -1.74 0.12 1.63; W 1.31 -0.38 -2.38; N 0.43 -2.75 0.21; W -0.55 2.22 1.66; W -1.29 -2.25 1.31; W 1.76 -1.79 1.49; W -0.82 1.43 -2.47; W -2.41 -1.48 -0.99; W 0.14 -0.07 3.04; W -2.57 1.82 0.10; B 2.41 0.11 2.43; B 2.64 2.05 -1.06"}, "at_the_top": {"neighbours": {"B": {"count": 4, "shortest_Å": 2.25, "mean_Å": 2.61}, "N": {"count": 2, "shortest_Å": 2.19, "mean_Å": 2.21}, "W": {"count": 12, "shortest_Å": 2.75, "mean_Å": 3.22}}, "charge_e": 1.56, "volume_Å³": 12.9, "moment_μB": 0.0, "atoms_near": "N 1.67 -1.30 -0.58; N -0.95 -0.97 -1.77; B -0.91 1.95 -0.67; B -2.20 -0.21 1.38; W -1.15 1.96 1.55; W 0.93 -0.66 -2.51; B 1.88 1.55 -1.30; B 1.87 -0.21 2.09; W 1.25 -2.20 1.36; W -0.40 -0.38 2.91; W -1.46 0.91 -2.57; N -0.06 -3.11 0.05; W -1.75 -2.56 1.16; W 0.91 3.19 0.01; W -2.76 -1.62 -1.22; W 1.20 2.04 2.55; W -3.13 1.52 -0.06; W 3.26 -0.14 -1.24; B -0.48 2.94 -1.97"}, "moving_most_across_the_top": "the guest", "at_the_end": {"neighbours": {"B": {"count": 3, "shortest_Å": 2.35, "mean_Å": 2.38}, "N": {"count": 1, "shortest_Å": 2.08, "mean_Å": 2.08}, "W": {"count": 10, "shortest_Å": 2.74, "mean_Å": 3.04}}, "charge_e": 1.39, "volume_Å³": 13.3, "moment_μB": 0.0}, "jump_Å": 1.59, "neighbours_left_behind": 7, "other_atoms_that_moved_over_1_Å": [], "band": [[0.0, 0.0], [0.2, 0.07], [0.7, 0.2], [1.3, -0.01], [1.6, -0.16], [1.6, -0.32], [1.6, -0.23]], "band's_warnings": ["neb_end_point"], "moved_with_spin": false, "rise_in_the_cell's_pressure_from_start_to_top_GPa": -0.4, "estimated_change_at_a_relaxed_volume_eV": {"barrier": -0.02}}}, {"hop": 2, "cell": 2, "between_sites_of": "W", "barrier_eV": {"r²SCAN": 1.05, "PBEsol": 0.93, "RPBE": 0.92}, "end_over_start_eV": {"r²SCAN": 0.14, "PBEsol": 0.11, "RPBE": 0.09}, "substitution_energy_eV": {"r²SCAN": -0.72, "PBEsol": -0.59, "RPBE": -0.62}, "binding_to_the_vacancy_eV": {"r²SCAN": 0.38, "PBEsol": 0.37, "RPBE": 0.35}, "activation_over_the_host's_own_atom_eV": {"r²SCAN": -0.51, "PBEsol": -0.46, "RPBE": -0.48}, "barrier_of_the_host's_own_atom_eV": {"r²SCAN": 1.18, "PBEsol": 1.02, "RPBE": 1.04}, "vacancy's_formation_energy_with_no_guest_eV": {"r²SCAN": 1.67, "PBEsol": 1.92, "RPBE": 1.61}, "log10_of_the_hop's_rate_per_s": {"100 °C": {"r²SCAN": -1.2, "PBEsol": 0.3, "RPBE": 0.5, "spread": 1.7}, "400 °C": {"r²SCAN": 5.3, "PBEsol": 6.2, "RPBE": 6.3, "spread": 1.0}}, "in_r²SCAN": {"with_no_vacancy": {"distance_from_the_site_Å": 0.0, "neighbours": {"B": {"count": 3, "shortest_Å": 2.39, "mean_Å": 2.49}, "N": {"count": 1, "shortest_Å": 2.09, "mean_Å": 2.09}, "W": {"count": 11, "shortest_Å": 2.67, "mean_Å": 2.93}}, "charge_e": 1.23, "volume_Å³": 12.4, "moment_μB": 0.0}, "at_the_start": {"neighbours": {"B": {"count": 4, "shortest_Å": 2.41, "mean_Å": 2.61}, "N": {"count": 1, "shortest_Å": 2.08, "mean_Å": 2.08}, "W": {"count": 10, "shortest_Å": 2.69, "mean_Å": 2.99}}, "charge_e": 1.32, "volume_Å³": 13.7, "moment_μB": 0.0, "atoms_near": "N 1.58 -0.45 -1.27; B -2.39 -0.29 0.11; B -0.04 -2.53 0.16; B -0.63 2.49 0.26; W -1.54 1.07 1.92; W 0.37 2.17 -1.72; W 0.36 -1.68 -2.29; W -1.54 -1.65 1.77; B 0.46 0.78 2.79; W 2.91 0.53 -0.06; W -1.80 0.31 -2.35; W 1.25 2.29 1.49; W -1.88 -2.16 -1.06; W 2.33 -2.30 -0.50; W -2.71 1.90 -0.46"}, "at_the_top": {"neighbours": {"B": {"count": 2, "shortest_Å": 2.33, "mean_Å": 2.42}, "N": {"count": 1, "shortest_Å": 2.11, "mean_Å": 2.11}, "W": {"count": 11, "shortest_Å": 2.69, "mean_Å": 3.16}}, "charge_e": 1.28, "volume_Å³": 15.0, "moment_μB": 0.0, "atoms_near": "N 0.85 0.17 -1.92; B -0.75 -2.12 -0.59; B -0.17 1.38 2.09; W 2.34 1.08 -0.78; W -2.29 -1.17 0.96; W 1.68 -1.79 -1.33; W -2.12 1.55 1.10; W 0.61 2.84 0.74; B -3.02 0.26 -0.65; W -0.31 -1.03 -3.00; W 2.66 -1.36 1.23; B -1.30 3.11 -0.49; W 0.74 -3.31 0.54; N 2.34 0.02 2.54; W -2.54 -1.63 -1.79"}, "moving_most_across_the_top": "the guest", "at_the_end": {"neighbours": {"B": {"count": 2, "shortest_Å": 2.22, "mean_Å": 2.43}, "N": {"count": 1, "shortest_Å": 2.18, "mean_Å": 2.18}, "W": {"count": 12, "shortest_Å": 2.76, "mean_Å": 3.15}}, "charge_e": 1.25, "volume_Å³": 14.9, "moment_μB": 0.0}, "jump_Å": 2.26, "neighbours_left_behind": 8, "other_atoms_that_moved_over_1_Å": [], "band": [[0.0, 0.0], [0.4, 0.49], [1.1, 1.06], [1.7, 0.71], [2.2, 0.03], [2.0, 0.27], [2.1, 0.27], [2.3, -0.02]], "moved_with_spin": false, "rise_in_the_cell's_pressure_from_start_to_top_GPa": -0.09, "estimated_change_at_a_relaxed_volume_eV": {"barrier": 0.0}}}, {"hop": 3, "cell": 3, "between_sites_of": "W", "barrier_eV": {"r²SCAN": 0.9, "PBEsol": 0.85, "RPBE": 0.77}, "end_over_start_eV": {"r²SCAN": 0.47, "PBEsol": 0.47, "RPBE": 0.3}, "substitution_energy_eV": {"r²SCAN": -0.98, "PBEsol": -0.82, "RPBE": -0.86}, "binding_to_the_vacancy_eV": {"r²SCAN": 0.16, "PBEsol": 0.18, "RPBE": 0.16}, "activation_over_the_host's_own_atom_eV": {"r²SCAN": -0.03, "PBEsol": -0.07, "RPBE": -0.04}, "barrier_of_the_host's_own_atom_eV": {"r²SCAN": 0.77, "PBEsol": 0.74, "RPBE": 0.65}, "vacancy's_formation_energy_with_no_guest_eV": {"r²SCAN": 1.85, "PBEsol": 2.05, "RPBE": 1.83}, "log10_of_the_hop's_rate_per_s": {"100 °C": {"r²SCAN": 0.8, "PBEsol": 1.4, "RPBE": 2.4, "spread": 1.6}, "400 °C": {"r²SCAN": 6.4, "PBEsol": 6.8, "RPBE": 7.4, "spread": 1.0}}, "in_r²SCAN": {"with_no_vacancy": {"distance_from_the_site_Å": 0.1, "neighbours": {"B": {"count": 1, "shortest_Å": 2.55, "mean_Å": 2.55}, "N": {"count": 2, "shortest_Å": 2.12, "mean_Å": 2.13}, "W": {"count": 12, "shortest_Å": 2.77, "mean_Å": 3.06}}, "charge_e": 1.33, "volume_Å³": 13.4, "moment_μB": 0.0}, "at_the_start": {"neighbours": {"B": {"count": 1, "shortest_Å": 2.5, "mean_Å": 2.5}, "N": {"count": 2, "shortest_Å": 2.12, "mean_Å": 2.14}, "W": {"count": 11, "shortest_Å": 2.76, "mean_Å": 3.06}}, "charge_e": 1.35, "volume_Å³": 14.4, "moment_μB": 0.0, "atoms_near": "N -0.82 1.89 -0.52; N 1.51 0.82 -1.29; B 1.13 -1.95 -1.08; W -0.39 -2.70 0.44; W 0.59 -0.48 -2.75; W 2.01 -1.71 1.10; W 2.71 0.91 0.52; W 0.57 2.55 1.34; W -2.28 0.79 -1.71; W 0.16 2.09 -2.33; W -2.15 2.16 0.95; W -0.36 -1.56 2.86; W -2.74 -1.87 -0.56; W -0.54 1.03 3.23; N 3.45 -0.83 -0.07"}, "at_the_top": {"neighbours": {"N": {"count": 1, "shortest_Å": 2.12, "mean_Å": 2.12}, "W": {"count": 12, "shortest_Å": 2.65, "mean_Å": 3.11}}, "charge_e": 1.09, "volume_Å³": 15.6, "moment_μB": 0.0, "atoms_near": "N -0.15 1.82 -1.08; W 0.35 -2.61 -0.25; W -1.54 2.24 0.39; W 0.38 -1.55 2.36; W 0.10 1.06 2.68; W -1.56 0.74 -2.34; W 1.19 2.59 0.71; N 2.17 0.78 -1.91; W -2.11 -1.90 -1.15; W 2.68 -1.71 0.53; W 1.19 -0.60 -3.10; B 1.97 -2.13 -1.72; W 3.30 0.90 -0.12; W -3.55 0.44 -0.21"}, "moving_most_across_the_top": "the guest", "at_the_end": {"neighbours": {"B": {"count": 2, "shortest_Å": 2.51, "mean_Å": 2.63}, "W": {"count": 10, "shortest_Å": 2.67, "mean_Å": 2.85}}, "charge_e": 0.91, "volume_Å³": 14.9, "moment_μB": 0.0}, "jump_Å": 2.49, "neighbours_left_behind": 8, "other_atoms_that_moved_over_1_Å": [], "band": [[0.0, 0.0], [0.2, 0.17], [0.5, 0.53], [0.9, 0.89], [1.4, 0.71], [1.9, 0.56], [2.2, 0.65], [2.5, 0.5]], "moved_with_spin": false, "rise_in_the_cell's_pressure_from_start_to_top_GPa": 0.05, "estimated_change_at_a_relaxed_volume_eV": {"barrier": 0.0}}}, {"hop": 4, "cell": 3, "between_sites_of": "W", "barrier_eV": {"r²SCAN": 0.22, "PBEsol": 0.17, "RPBE": 0.24}, "end_over_start_eV": {"r²SCAN": 0.06, "PBEsol": 0.05, "RPBE": 0.1}, "substitution_energy_eV": {"r²SCAN": 0.04, "PBEsol": 0.12, "RPBE": 0.09}, "binding_to_the_vacancy_eV": {"r²SCAN": 0.68, "PBEsol": 0.7, "RPBE": 0.65}, "activation_over_the_host's_own_atom_eV": {"r²SCAN": -1.05, "PBEsol": -1.02, "RPBE": -0.97}, "barrier_of_the_host's_own_atom_eV": {"r²SCAN": 0.58, "PBEsol": 0.49, "RPBE": 0.55}, "vacancy's_formation_energy_with_no_guest_eV": {"r²SCAN": 2.36, "PBEsol": 2.52, "RPBE": 2.25}, "log10_of_the_hop's_rate_per_s": {"100 °C": {"r²SCAN": 9.9, "PBEsol": 10.6, "RPBE": 9.7, "spread": 0.9}, "400 °C": {"r²SCAN": 11.5, "PBEsol": 11.9, "RPBE": 11.4, "spread": 0.5}}, "in_r²SCAN": {"with_no_vacancy": {"distance_from_the_site_Å": 0.1, "neighbours": {"B": {"count": 4, "shortest_Å": 2.2, "mean_Å": 2.26}, "W": {"count": 9, "shortest_Å": 2.67, "mean_Å": 2.95}}, "charge_e": 1.12, "volume_Å³": 12.5, "moment_μB": 0.0}, "at_the_start": {"neighbours": {"B": {"count": 5, "shortest_Å": 2.25, "mean_Å": 2.39}, "W": {"count": 9, "shortest_Å": 2.71, "mean_Å": 3.11}}, "charge_e": 1.23, "volume_Å³": 13.7, "moment_μB": 0.0, "atoms_near": "B -2.07 -0.56 -0.65; B -0.19 0.55 2.21; B 1.93 -0.17 1.25; B -0.01 -2.47 0.62; B 0.63 2.44 -0.46; W 0.51 -1.26 -2.35; W 2.38 0.98 -0.99; W -1.77 -1.36 1.78; W -1.14 2.61 0.93; W 2.23 -2.06 -0.12; W 1.76 2.29 1.42; W 0.86 -1.82 2.72; W -1.77 -2.81 -0.69; N -2.93 1.69 1.17; W -3.21 1.39 -0.83"}, "at_the_top": {"neighbours": {"B": {"count": 4, "shortest_Å": 2.2, "mean_Å": 2.47}, "W": {"count": 11, "shortest_Å": 2.69, "mean_Å": 3.23}}, "charge_e": 1.17, "volume_Å³": 14.7, "moment_μB": 0.0, "atoms_near": "B -1.85 -1.19 -0.03; B 0.94 2.15 0.15; B 0.23 -0.12 2.57; W -0.90 2.01 1.54; W 0.74 -1.91 -1.76; W 2.66 0.41 -0.46; B 1.96 -0.78 1.74; W -2.99 0.81 -0.20; W -1.41 -1.79 2.15; W 1.95 1.57 1.98; W -0.67 3.08 -0.95; B 0.18 -3.13 1.18; N -2.70 1.11 1.78; W 1.88 0.53 -3.02"}, "moving_most_across_the_top": "the guest", "at_the_end": {"neighbours": {"B": {"count": 2, "shortest_Å": 2.34, "mean_Å": 2.34}, "W": {"count": 10, "shortest_Å": 2.69, "mean_Å": 2.92}}, "charge_e": 1.0, "volume_Å³": 14.1, "moment_μB": 0.0}, "jump_Å": 2.12, "neighbours_left_behind": 8, "other_atoms_that_moved_over_1_Å": [], "band": [[0.0, 0.0], [0.1, 0.1], [0.5, 0.23], [0.9, 0.31], [1.2, 0.26], [1.6, 0.23], [2.0, -0.03], [2.1, 0.05], [2.1, 0.12]], "band's_warnings": ["neb_end_point"], "moved_with_spin": false, "rise_in_the_cell's_pressure_from_start_to_top_GPa": -0.24, "estimated_change_at_a_relaxed_volume_eV": {"barrier": -0.01}}}], "run_times": ["r²SCAN relaxations and elastic bands in our DFT code, for a hop into a vacancy, 4 runs (109 atoms): 33 to 39 s each on one H200.", "searches for lower electronic states, and single points in r²SCAN, PBEsol and RPBE, in our DFT code, 7 runs (109 to 110 atoms): 34 to 102 s each on one H200.", "a search for paths on the learned potential PET-MAD-S 1.6, 4 runs (109 atoms): 463 to 564 s each on 4 vCPUs (AMD EPYC, Intel Xeon).", "r²SCAN relaxations and elastic bands in our DFT code, for a hop into a vacancy, 4 runs (109 atoms): 29 to 45 s each on one H100.", "searches for lower electronic states, and single points in r²SCAN, PBEsol and RPBE, in our DFT code, 9 runs (109 to 110 atoms): 31 to 90 s each on one H100.", "r²SCAN relaxations in our DFT code, of a guest on the host's site, 4 runs (110 atoms): 127 to 189 s each on 8 vCPUs (AMD EPYC 9755).", "r²SCAN relaxation of an element's crystal in our DFT code, 2 runs (1 atoms): 9 to 11 s each on 8 vCPUs (AMD EPYC).", "PBEsol relaxation of an element's crystal in our DFT code, 2 runs (1 atoms): 7 to 8 s each on 8 vCPUs (AMD EPYC).", "RPBE relaxation of an element's crystal in our DFT code, 2 runs (1 atoms): 8 to 9 s each on 8 vCPUs (AMD EPYC)."]}